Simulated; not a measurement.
{"formula": "YCuSnS3", "space_group": "P2_1/m", "property": "Seebeck coefficient against doping and temperature", "of": {"carriers": "holes"}, "method": {"name": "Boltzmann equation at a constant relaxation time, on HSE06's bands with spin–orbit coupling, as our own script fitted them to its levels and r²SCAN's", "program": "The DFT code and BoltzTraP2 26.3.1", "known_error": "In our only tests with gaps over 1 eV in r²SCAN, on three oxides and TiCoSb, whose gaps reach 2.2 eV, it fell short of all 14 measured coefficients, typically by a third."}, "notes": ["BoltzTraP2 interpolated the bands from 343 k-points that symmetry leaves distinct, and misses further points near the edges by about 3 meV.", "Each mass is that of one parabolic band with as many holes and the same conductivity or Seebeck coefficient.", "The values without an axis are for grains of all orientations side by side. In so low a symmetry the axes are the conductivity's principal ones, which are found anew at each doping and temperature.", "While one sign of carrier conducts, the coefficient depends on how the relaxation time changes with energy, and not on its length. The second set of values has scattering in proportion to the density of states, which in doped crystals missed measurements by more, nearly always falling short, and sometimes had the wrong sign.", "Doping only moves the Fermi level in the static crystal's bands, which is crude at 10²¹ per cm³. Phonon drag and polarons are left out, and whether the crystal can be so doped or so heated isn't calculated.", "The remaining notes are on the crystal's structure and ground state.", "r²SCAN puts Cu's and Ag's filled d levels too high, so such a compound's gap is typically 0.6 to 1.1 eV too narrow, and can close."], "caution": "Some of these results are doubtful; see the notes after them.", "structure": {"cell": {"a": 4.006, "b": 10.279, "c": 6.708, "beta": 106.36}, "sites": [["Y", "2a", 0, 0, 0], ["Cu", "2e", 0.4539, 0.25, 0.9482], ["Sn", "2e", 0.5911, 0.25, 0.5095], ["S", "2e", 0.0671, 0.25, 0.153], ["S", "4f", 0.3735, 0.0692, 0.7312]], "relaxed_in": "r²SCAN", "starting_structure": "a calculated one from the Alexandria database"}, "values": {"net_doping_per_cm3": [1e+18, 1e+19, 1e+20, 1e+21], "seebeck_coefficient_microvolt_per_K": {"300 K": [467, 274, 120, 80], "600 K": [615, 419, 243, 117], "900 K": [700, 502, 312, 145]}, "seebeck_coefficient_with_scattering_by_density_of_states_microvolt_per_K": {"300 K": [399, 207, 41, 61], "600 K": [505, 308, 127, 71], "900 K": [584, 387, 200, 85]}, "seebeck_coefficient_by_axis_microvolt_per_K": {"best conducting": {"300 K": [462, 268, 102, 86], "600 K": [588, 392, 227, 127], "900 K": [725, 528, 337, 156]}, "second": {"300 K": [475, 283, 146, 73], "600 K": [650, 454, 263, 105], "900 K": [673, 475, 284, 130]}, "third": {"300 K": [467, 275, 122, 72], "600 K": [609, 413, 235, 108], "900 K": [691, 493, 303, 139]}}, "conductivity_over_relaxation_time_1e18_per_ohm_m_s": {"300 K": [0.036, 0.35, 2.9, 19], "600 K": [0.026, 0.26, 2.4, 19], "900 K": [0.022, 0.22, 2.1, 19]}, "conductivity_over_relaxation_time_by_axis_1e18_per_ohm_m_s": {"best conducting": {"300 K": [0.058, 0.57, 4.6, 31], "600 K": [0.037, 0.36, 3.2, 32], "900 K": [0.031, 0.3, 3.0, 30]}, "second": {"300 K": [0.034, 0.33, 2.9, 18], "600 K": [0.03, 0.3, 2.9, 19], "900 K": [0.026, 0.26, 2.4, 18]}, "third": {"300 K": [0.016, 0.15, 1.3, 7.8], "600 K": [0.011, 0.11, 1.0, 7.7], "900 K": [0.0091, 0.091, 0.87, 7.3]}}, "fermi_level_below_the_valence_band_top_eV": {"300 K": [-0.07, -0.01, 0.08, 0.22], "600 K": [-0.22, -0.1, 0.03, 0.21], "900 K": [-0.41, -0.23, -0.04, 0.19]}, "conductivity_mass_in_electron_masses": {"300 K": [0.79, 0.8, 0.96, 1.5], "600 K": [1.1, 1.1, 1.2, 1.5], "900 K": [1.3, 1.3, 1.3, 1.5]}, "seebeck_mass_in_electron_masses": {"300 K": [0.82, 0.83, 0.97, 2.8], "600 K": [1.3, 1.3, 1.5, 2.2], "900 K": [1.6, 1.7, 1.7, 1.9]}, "highest_power_factor_over_relaxation_time_1e10_W_per_m_K2_s": {"300 K": 12, "600 K": 27, "900 K": 39}, "doping_at_that_power_factor_per_cm3": {"300 K": 1e+21, "600 K": 9e+20, "900 K": 9e+20}, "seebeck_coefficient_at_that_power_factor_microvolt_per_K": {"300 K": 80, "600 K": 125, "900 K": 154}, "with_a_coefficient_of_at_least_100_microvolt_per_K": {"highest_power_factor_over_relaxation_time_1e10_W_per_m_K2_s": {"300 K": 5.1}, "doping_at_that_power_factor_per_cm3": {"300 K": 2e+20}, "seebeck_coefficient_at_that_power_factor_microvolt_per_K": {"300 K": 100}}, "gap_of_these_bands_eV": 2.05}, "ground_state": {"method": "r²SCAN", "program": "dft", "energy_above_hull_meV_per_atom": 27, "magnetic_order": "none"}, "notes_on_the_results": {"notes": ["The bands are r²SCAN's, corrected by a fit to HSE06's own levels at 52 k-points. Near the edges the fit misses a point that is left out of it by about 12 meV, on average.", "The bands have a gap of 2.05 eV, against a gap of 1.50 eV in r²SCAN with spin–orbit coupling.", "Within 0.3 eV of their top, the valence bands have maxima at Γ (one valley) and at a point near k = (0.07, 0, −0.3) (2 valleys, 0.14 eV lower). Here k is in the reciprocal axes of the conventional cell. Near the valence band's top the fit misses one of HSE06's own levels by 36 meV, so a valley there may be only the fit's, and the holes' masses and coefficients may be well off. Valleys with a barrier of under 15 meV between them count as one.", "The highest power factor is sought among the dopings of 10¹⁷ to 10²¹ per cm³ that give the coefficient the carriers' own sign, and leave the Fermi level within 0.5 eV of the gap. At 300 K it is still rising at one of those limits. At 300 K its coefficient is under 100 μV/K in size, so the carriers' own conduction of heat would leave a poor thermoelectric."]}, "run_times": {"this_property": ["r²SCAN+SOC single point with band energies, 7 runs (12 atoms, 40 k-points): from 15 s (bands at 16 k-points) to 49 s (bands at 98 k-points) on 16 vCPUs (Intel Xeon), summing to 3.5 min.", "Gaussian-process model of a hybrid's correction to the bands, 4 runs: 1 to 2 s each on 4 vCPUs (Intel Xeon), summing to 7 s.", "HSE06+SOC single point with band energies, 3 runs (12 atoms, 16 k-points, light settings): from 1.9 min (bands at 12 k-points) to 3.6 min (bands at 18 k-points) on 16 vCPUs (Intel Xeon), summing to 7.6 min.", "BoltzTraP2, band interpolation and Boltzmann transport (12 atoms, 12 bands, 343 irreducible k-points): 6 s on 4 vCPUs (Intel Xeon).", "BoltzTraP2, band interpolation and search for valleys (12 atoms, 12 bands, 343 irreducible k-points): 3 s on 4 vCPUs (Intel Xeon).", "Together these used 3.0 vCPU-hours."]}}